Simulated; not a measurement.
{"formula": "Mg9Si5", "space_group": "P6_3/m", "property": "vacancy", "of": {"defect": "Si vacancy", "site": ["Si", "4e", 0, 0, 0.1006], "charge": 0}, "method": {"name": "r²SCAN supercell, relaxed in a fixed cell", "program": "dft", "known_error": "In 25 pure metals the vacancy's energy was 0.3 eV from the measured one on average and up to 1.1 eV off, and five vacancies other than O's in compounds with a gap were 0.2 to 1.1 eV too low; no alloy or metallic compound was checked, and of magnetic compounds only two oxides, whose O vacancies were 0.3 and 0.9 eV too high."}, "notes": ["It is in a supercell of 84 atoms that repeats every 12.3 Å.", "Only the neutral defect was calculated, though in a crystal with a gap a charged one may cost less.", "An element's sites are numbered in the order in which the structure lists them."], "caution": "Some of these results are doubtful; see the notes after them.", "structure": {"cell": {"a": 7.14, "c": 12.289}, "sites": [["Mg", "6h", 0.3457, 0.0719, 0.25], ["Mg", "12i", 0.0841, 0.6787, 0.0832], ["Si", "2c", "1/3", "2/3", 0.25], ["Si", "4e", 0, 0, 0.1006], ["Si", "4f", "1/3", "2/3", 0.587]], "relaxed_in": "r²SCAN", "starting_structure": "a calculated one from the Materials Project"}, "values": {"formation_energy_with_its_atom_put_in_its_element_eV": 0.7, "element_as": "Si (space group Fd-3m)", "change_of_net_moment_muB": 0.0}, "ground_state": {"method": "r²SCAN", "program": "dft", "energy_above_hull_meV_per_atom": 70, "magnetic_order": "none"}, "notes_on_the_results": {"notes": ["Of the sites that DFT relaxed, the cheapest is Si2.", "Relaxing moves the nearest atoms: 1 Si by 0.21 Å inwards; 6 Mg by between 0.45 Å inwards and 0.34 Å outwards. The distances that shorten by 0.4 Å or more, to under 3.6 Å, are 3 Mg–Si from 4.70 to 3.00 Å and 6 Mg–Si from 3.48 to 3.02 Å. One further Si atom moves by 1.8 Å.", "The crystal's gap in r²SCAN is 0.06 eV, and the vacancy leaves 0.7 electrons in it, about 0.0 eV above the valence band.", "The vacancy is set against the supercell relaxed without it, which lies 0.02 eV under the undistorted crystal. A learned potential (PET-OMat) gave DFT its first guesses, and found no other low minimum by pushing the atoms around this vacancy. From the undistorted crystal, DFT reached the same energy. Also relaxed: Si3, 1.35 eV higher (its largest move is Mg's 0.18 Å and its highest filled level lies about 0.1 eV above the valence band); Si1, 1.38 eV higher (its largest move is Mg's 0.20 Å and its highest filled level lies about 0.0 eV above the valence band).", "The crystal lies above a mixture that has elemental Si, so Si's chemical potential in it may be above the element's, which would raise the energy by as much.", "The remaining notes are on the crystal's structure and ground state.", "Learned potentials relaxed some other structures of this formula and put them higher, and DFT didn't calculate them, so one may still be lower.", "In r²SCAN, a gap as narrow as this crystal's is often half the real one, or less."]}, "run_times": {"this_property": ["The learned potential PET-OMat, relaxations of a supercell with a vacancy (83 atoms, 3 defect positions): 37 s on 16 vCPUs (AMD EPYC).", "r²SCAN relaxation in a fixed cell, 5 runs (2×2×2 k-mesh): from 26 s (83 atoms, 4 steps) to 54 s (83 atoms, 11 steps) on 16 vCPUs (AMD EPYC), summing to 3.3 min.", "r²SCAN single point, 13 runs: from 20 s (83 atoms, 2×2×2 k-mesh) to 2.2 min (83 atoms, 2×2×2 k-mesh, spin-polarised) on 16 vCPUs (AMD EPYC), summing to 13 min.", "r²SCAN single point, 3 runs: from 15 s (28 atoms, 24 k-points) to 16 min (83 atoms, 2×2×2 k-mesh, spin-polarised) on 4 vCPUs, summing to 20 min.", "Together these used 5.8 vCPU-hours.", "Its runs, timed or not, include those on the perfect crystal, but not any shared ones behind its element's energy."]}}